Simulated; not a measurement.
{"formula": "ScMnSi", "space_group": "P4/nmm", "property": "magnetic moments under pressure", "method": {"name": "r²SCAN, from cells of slightly less and more volume with the shape and atoms relaxed, at 0 K", "program": "dft", "known_error": "In our tests of r²SCAN on three strongly magnetic metals, the net moment's fall with pressure was within 12% of the measured one in two of them, but three times too small in YFe₂, and in 29 crystals whose d ln m/d ln V was 1 or more, another meta-GGA found no magnetic order in half, and typically differed by a factor of two in the rest."}, "notes": ["r²SCAN can give V, Cr or Mn moments that are too large, or that the real metal lacks, and may then make it far too soft. In one test, on ten metals in which a third or more of the atoms were of those elements and had at least 1 μB, three bulk moduli were 24 to 43% below the measured ones, and the rest within 18%.", "The remaining notes are on the crystal's structure and ground state.", "r²SCAN can give a metal moments that are too large, or that the real one lacks, and can choose the wrong order.", "r²SCAN's large moments on Mn made several metals' volumes over 5% too large in our tests."], "caution": "The crystal's structure or ground state is in some doubt; see the notes after the results.", "structure": {"origin_choice": 2, "cell": {"a": 3.839, "c": 6.803}, "sites": [["Sc", "2c", 0.25, 0.25, 0.3456], ["Mn", "2a", 0.75, 0.25, 0], ["Si", "2c", 0.25, 0.25, 0.7624]], "relaxed_in": "r²SCAN", "starting_structure": "a calculated one from the Open Quantum Materials Database"}, "values": {"log_moment_slope_with_log_volume": 0.95, "hydrostatic_bulk_modulus_GPa": 93.8}, "ground_state": {"method": "r²SCAN", "program": "dft", "energy_above_hull_meV_per_atom": 33, "magnetic_order": "antiferromagnetic"}, "notes_on_the_results": {"notes": ["With 2% less and more volume (steps of 0.02 in ln V), and the shape and atoms relaxed, in the same magnetic order, the pressure changes by +1.94 and −1.81 GPa, which is a bulk modulus of 93.8 GPa. Each 1% of volume changes a by 0.37% and c by 0.27%.", "The integral of the spin density's size, which is 1.33 μB per atom, changes by −1.95% when squeezed and by +1.85% when stretched, so d ln m/d ln V is 0.95.", "The remaining notes are on the crystal's structure and ground state.", "The crystal lies 33 meV per atom above another structure of this formula, one built by analogy with a form of ScFeSi, in space group Pnma.", "Another structure of this formula, one from the Materials Project in space group P-62m, lies 24 meV per atom below the crystal."]}, "run_times": {"this_property": ["r²SCAN relaxation in a fixed cell, 5 runs (6 atoms, 810 k-points, spin-polarised): from 9 s (1 step) to 25 s (4 steps) on 16 vCPUs (AMD EPYC), summing to 76 s."]}}